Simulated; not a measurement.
{"formula": "Ca4Al6WO16", "space_group": "I-43m", "property": "the elastic constants, and the bulk, shear and Young's moduli", "method": {"name": "small strains, starting from the crystal as relaxed in PBE+D3", "program": "our DFT code", "run_in": "PBE+D3", "as_run": ["Our DFT code strained the relaxed crystal, in PBE+D3."], "in_general": "The cell is strained slightly along each independent direction, its atoms are relaxed, and the elastic constants are read from the stresses, in the ground state's own method and magnetic order. The moduli are Hill's means for a dense polycrystal at 0 K. They say how a perfect crystal gives at first, and nothing of when it yields or breaks. Our DFT code, VASP or ABINIT gives the forces and stresses, and our own scripts fit the constants to them. Outside our DFT code they also relax the atoms, and they correct VASP's stress for its cutoff."}, "notes": ["Our DFT code strained the relaxed crystal, in PBE+D3."], "caution": "Some of these results are doubtful; see the notes after them.", "values": {"bulk_modulus_in_GPa": 83, "shear_modulus_in_GPa": 33, "Young's_modulus_in_GPa": 89}, "structure": {"cell": {"a": 9.383}, "sites": [["Ca", "8c", 0.2503, 0.2503, 0.2503], ["Al", "12d", 0.25, 0.5, 0], ["W", "2a", 0, 0, 0], ["O", "8c", 0.1099, 0.1099, 0.1099], ["O", "24g", 0.1528, 0.1528, 0.5468]], "relaxed_in": "PBE+D3", "starting_structure": "a calculated one from the Materials Project"}, "notes_on_the_results": {"notes": ["Elastic constants in GPa (atoms relaxed under strains of about 1%): C₁₁ = 107, C₁₂ = 71.7, C₄₄ = 51.5.", "A polycrystal, by Hill's mean: bulk modulus 83.5 GPa, shear modulus 33.5 GPa, Young's modulus 88.6 GPa, Poisson's ratio 0.32."], "on_the_method": {"caveats": ["D3's coefficients change steeply with this crystal's size, which may have given it a false cell, energy, modulus or magnetic order."]}}, "run_times": {"this_calculation": ["Our DFT code, PBE+D3 relaxation in a fixed cell for the elastic constants, 2 runs (27 atoms, 4×4×4 k-mesh, 5 steps): 12 to 25 s each on 16 vCPUs (AMD EPYC).", "Our DFT code, PBE+D3 relaxation in a fixed cell for the elastic constants (27 atoms, 4×4×4 k-mesh, 1 step): 12 s on 4 vCPUs (AMD EPYC).", "Together these used 11 vCPU-minutes."]}}